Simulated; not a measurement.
{"formula": "Tl2U3O8(IO3)4", "space_group": "P-1", "property": "elastic stiffness", "method": {"name": "r²SCAN, from the stresses under strains of about 1% with the atoms relaxed, at 0 K", "program": "dft", "known_error": "In our tests of r²SCAN on semiconductors and insulators without moments, the bulk modulus was typically 6% from the measured one (167 crystals), and the shear modulus 4%, mostly too high (57)."}, "notes": ["The constants are the independent ones, in Voigt's notation, with x along a and y in the plane of a and b.", "The first three moduli are a polycrystal's, as Hill's means of Reuss's and Voigt's bounds, and they give the sound speeds and the Debye temperature. The hydrostatic bulk modulus is a single crystal's, in the limit of zero pressure. The minimum conductivity is Cahill's estimate of what vibrations alone would carry in the same solid fully disordered, at high temperature, and isn't the crystal's.", "An elastically stable crystal can still have unstable vibrations.", "The values leave out spin–orbit coupling.", "The remaining notes are on the crystal's structure and ground state.", "Where empty 5f levels set the gap, that in r²SCAN can be far narrower than a hybrid functional's, and we haven't tested it against measurement.", "With spin–orbit coupling a gap in r²SCAN is usually too narrow, so it needn't be nearer the real one than the gap without."], "structure": {"cell": {"a": 7.073, "b": 8.039, "c": 9.109, "alpha": 91.47, "beta": 105.33, "gamma": 91.61}, "sites": [["Tl", "2i", 0.2485, 0.5918, 0.8409], ["U", "1a", 0, 0, 0], ["U", "2i", 0.4482, 0.0784, 0.8049], ["I", "2i", 0.1248, 0.7996, 0.3798], ["I", "2i", 0.293, 0.3495, 0.4366], ["O", "2i", 0.0437, 0.287, 0.4403], ["O", "2i", 0.0517, 0.2097, 0.0769], ["O", "2i", 0.0898, 0.5997, 0.2836], ["O", "2i", 0.1053, 0.1032, 0.7086], ["O", "2i", 0.2291, 0.9078, 0.2383], ["O", "2i", 0.3093, 0.9862, 0.986], ["O", "2i", 0.3489, 0.5224, 0.5741], ["O", "2i", 0.4253, 0.1874, 0.5549], ["O", "2i", 0.4266, 0.8683, 0.7246], ["O", "2i", 0.4647, 0.2917, 0.876]], "relaxed_in": "r²SCAN", "starting_structure": "a measured one from the Crystallography Open Database"}, "values": {"bulk_modulus_GPa": 23.7, "shear_modulus_GPa": 15.4, "young_modulus_GPa": 37.9, "poisson_ratio": 0.23, "elastically_stable": true, "elastic_constants_GPa": {"C11": 87.7, "C12": 9.9, "C13": 15.5, "C22": 31.3, "C23": 13.7, "C33": 38.3, "C44": 15.7, "C55": 18.4, "C66": 14.2, "C14": -3.1, "C15": -5.5, "C16": 5.8, "C24": -1.7, "C25": 7.2, "C26": -6.7, "C34": -3.6, "C35": -1.0, "C36": 0.5, "C45": -0.3, "C46": 1.2, "C56": -4.4}, "density_g_per_cm3": 6.49, "hydrostatic_bulk_modulus_GPa": 21.2, "bulk_modulus_bounds_GPa": [21.2, 26.2], "shear_modulus_bounds_GPa": [13.2, 17.5], "universal_anisotropy_index": 1.9, "bulk_over_shear_modulus": 1.54, "young_moduli_along_x_y_z_GPa": [75.1, 20.5, 29.4], "linear_compressibilities_along_x_y_z_per_TPa": [5.03, 27.5, 14.6], "longitudinal_sound_speed_km_per_s": 2.61, "transverse_sound_speed_km_per_s": 1.54, "mean_sound_speed_km_per_s": 1.71, "debye_temperature_K": 197, "minimum_lattice_thermal_conductivity_W_per_m_K": 0.47}, "ground_state": {"method": "r²SCAN", "program": "dft", "energy_above_hull_meV_per_atom": 0, "magnetic_order": "none"}, "run_times": {"this_property": ["r²SCAN relaxation in a fixed cell for the elastic constants, 13 runs (29 atoms, 48 k-points): from 18 s (1 step) to 86 s (9 steps) on 16 vCPUs (AMD EPYC), summing to 14 min."]}}